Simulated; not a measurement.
{"formula": "NpSi3", "space_group": "Pm-3m", "property": "orbital make-up of the electronic states", "method": {"name": "r²SCAN, with Löwdin's projections of the states", "program": "our DFT code", "known_error": "In our tests on 61 crystals, our DFT code and VASP agreed within 0.05 eV on a centre and 1 point on a share nine times in ten, but another choice of orbitals often changes a share by 10 to 60% of itself, and typically moves a centre by 0.1 eV, or by 0.3 for an early metal's d and 0.7 for a metal's p."}, "notes": ["Our DFT code projects the states on free atoms' orbitals, made orthogonal by Löwdin's method, and our own script averages over energy, so counts and shares are approximate.", "A shell's centre is the mean energy of the middle 80% of its filled states, over all its element's atoms, and its marks are the means around their 10% and 90% points. Its count includes its share of the bonds, so a formally empty shell has one too.", "Energies are from the Fermi level, and states are counted down to −12 eV, or −17 for Np 6d and Si 3p. A shell may have gaps between its marks, so its centre is a mean and needn't be a level. Weight in a distant band can pull a mark far out, and the centre too.", "In reality the 5f states of Np are much changed by spin–orbit coupling and by correlation, which are left out, so their figures are only a rough guide.", "Densities of states are of both spins, and are converged to about 5%, except beside narrow peaks and in dips. Those at the Fermi level are averaged over about 0.1 eV, so beside a steep edge they take in its tail.", "The rest of the states lies in shells that aren't named, such as most elements' outer s, or in no orbital, as between the atoms. Most metals' empty p shells aren't projected on, so their neighbours' counts and shares take in part of that weight.", "The d shell of Np is wide enough to take in part of the neighbours' states, so its weight in the filled states and at the Fermi level can be too high.", "The remaining notes are on the crystal's structure and ground state.", "A partly filled 5f shell has several states in r²SCAN, and a calculation can end in one that is up to 0.1 eV per atom above the lowest, with another gap and another ranking of the magnetic orders. In our tests, r²SCAN's volumes for metals with moments on uranium, plutonium or americium ran from 6% too small to 15% too large.", "The ground state's moments on neptunium are the spins alone, without the orbital moments that spin–orbit coupling brings. The real moments on neptunium, and their order, may be quite different, and in many such metals they vanish.", "DFT can miss strong correlation in the 5f bands of neptunium, so the real states at the Fermi level may be quite different.", "r²SCAN can give a metal moments that are too large, or that the real one lacks, and can choose the wrong order."], "caution": "The crystal's structure or ground state is in some doubt; see the notes after the results.", "structure": {"cell": {"a": 4.015}, "sites": [["Np", "1a", 0, 0, 0], ["Si", "3c", 0, 0.5, 0.5]], "relaxed_in": "r²SCAN", "starting_structure": "a calculated one from the Materials Project"}, "values": {"filled_shells": {"Np 6d": {"electrons_per_atom": 3.3, "centre_eV": -4.58, "lower_mark_eV": -9.0, "upper_mark_eV": -1.4}, "Np 5f": {"electrons_per_atom": 4.3, "centre_eV": -0.98, "lower_mark_eV": -2.5, "upper_mark_eV": -0.3}, "Si 3p": {"electrons_per_atom": 2.3, "centre_eV": -3.72, "lower_mark_eV": -8.7, "upper_mark_eV": -1.0}}, "states_at_the_fermi_level_per_eV_per_atom": 0.48, "mean_states_per_eV_per_atom_in_ranges_from_the_fermi_level": {"−1.5 to 0 eV": 0.85, "−0.3 to 0 eV": 0.56, "0 to 0.3 eV": 0.52, "0 to 1.5 eV": 0.93}, "shares_at_the_fermi_level_percent": {"Np 5f": 72, "Si 3p": 16, "Np 6d": 7, "the rest": 5}, "states_at_the_fermi_level_per_eV_per_atom_of_its_element": {"Np 6d": 0.14, "Np 5f": 1.39, "Si 3p": 0.1}}, "ground_state": {"method": "r²SCAN", "program": "our DFT code", "energy_above_hull_meV_per_atom": 113, "magnetic_order": "antiferromagnetic", "kind_of_order_is_decided_in_this_method": false}, "notes_on_the_results": {"notes": ["Within 1.5 eV of the Fermi level the density of states, per eV and atom and averaged over about 0.1 eV, is highest (1.66) at +1.20 eV. Within 1.5 eV of the Fermi level it is lowest (0.48) at the Fermi level.", "The remaining notes are on the crystal's structure and ground state.", "In its magnetic order, a distortion strains the crystal by up to 2.0%, which is averaged out in the structure that is given.", "Its orders lie further apart than couplings of spins could put them, mostly by their fillings of the 5f orbitals, so the order is in doubt."]}, "run_times": {"this_property": ["Our DFT code, r²SCAN single point with density of states (8 atoms, 441 k-points, 2,304-point k-mesh for the density of states, spin-polarised): 25 s on 16 vCPUs (AMD EPYC)."]}}